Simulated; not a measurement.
{"formula": "Ca2RhCu3", "space_group": "R-3m", "property": "relaxed structure and formation energy", "method": {"name": "r²SCAN", "program": "dft", "known_error": "On alloys and other crystals with few anions or none in our tests, it missed measured formation enthalpies by 0.05 eV per atom and volumes by 1.5% on average. Its competing phases and elements may have used one too. Put on one zero, their energies agreed within 0.13 meV per atom in nine of ten, but about one magnetic run in fifty ended in another state."}, "notes": ["A learned potential took the relaxation's first steps, and DFT finished it. No distortion of lower symmetry was looked for, except any that an order of spins or orbitals brings, so the crystal may be unstable against one.", "The hull is built from a list of measured and predicted phases of these elements, in the same method. Most of those were relaxed by a learned potential and then loosely by DFT, which in a few left the potential's cell as it was.", "In our tests the cohesive energies of 22 transition metals missed by 0.4 eV per atom on average, and a compound carries its elements' errors in proportion.", "The states at the Fermi level are averaged over about 0.1 eV.", "The formation energy is relative to fcc Ca, fcc Rh and fcc Cu.", "Our list of phases has no other structure of this formula, so none was compared."], "structure": {"cell": {"a": 5.119, "c": 13.334}, "sites": [["Ca", "6c", 0, 0, 0.3741], ["Rh", "3a", 0, 0, 0], ["Cu", "9d", 0.5, 0, 0.5]], "relaxed_in": "r²SCAN", "before_relaxation": {"source": "a calculated one from the Alexandria database", "space_group": "R-3m", "cell": {"a": 5.183, "c": 13.461}, "sites": [["Ca", "6c", 0, 0, 0.3741], ["Rh", "3a", 0, 0, 0], ["Cu", "9d", 0.5, 0, 0.5]]}}, "values": {"formation_energy_eV_per_atom": -0.259, "energy_above_hull_meV_per_atom": 0, "cohesive_energy_eV_per_atom": 3.81, "band_gap_eV": 0.0, "states_at_fermi_level_per_eV_per_atom": 0.32, "unenhanced_sommerfeld_coefficient_mJ_per_K2_per_mol_of_atoms": 0.74, "density_g_per_cm3": 6.15, "volume_Å3_per_atom": 16.81, "magnetic_order": "none", "dimensions_of_bonding": 3, "is_polar": false, "nearest_neighbours_Å": {"Cu–Cu": 2.56, "Rh–Cu": 2.67, "Ca–Rh": 3.01}, "neighbours": {"Ca": "3 Rh at 3.01 Å, 9 Cu (6 at 3.06 and 3 at 3.14 Å) and 4 Ca (3 at 3.15 and 1 at 3.36 Å)", "Rh": "6 Cu at 2.67 Å and 6 Ca at 3.01 Å [icosahedron]", "Cu": "4 Cu at 2.56 Å, 2 Rh at 2.67 Å and 6 Ca (4 at 3.06 and 2 at 3.14 Å) [icosahedron]"}, "lowest_mixture_of_other_formulas": [{"formula": "CaCu5", "space_group": "P6/mmm", "share_of_atoms": 0.471, "formation_energy_eV_per_atom": -0.115, "structure_is_from": "the Materials Project"}, {"formula": "CaRhCu", "space_group": "Imma", "share_of_atoms": 0.324, "formation_energy_eV_per_atom": -0.35, "structure_is_from": "Alexandria"}, {"formula": "Ca5Rh2", "space_group": "C2/c", "share_of_atoms": 0.206, "formation_energy_eV_per_atom": -0.333, "structure_is_from": "Alexandria"}], "energy_above_that_mixture_meV_per_atom": -23}, "notes_on_the_results": {"notes": ["The relaxed crystal is itself among the listed phases, one from Alexandria.", "No lower state came from starting with parallel spins."]}, "run_times": {"relaxation_and_ground_state": ["The learned potential PET-MAD, first guess at the structure, which DFT may not use (6 atoms): 10 s on 4 vCPUs (AMD EPYC).", "r²SCAN single point, 5 runs (6 atoms): from 5 s (108 k-points, spin-polarised) to 14 s (1,024 k-points) on 4 vCPUs, summing to 47 s.", "r²SCAN relaxation (6 atoms, 432 k-points, 4 steps): 7 s on 4 vCPUs (AMD EPYC 9R45).", "r²SCAN single point with band energies (6 atoms, 448 k-points, bands at 247 k-points): 30 s on 4 vCPUs (Intel Xeon Platinum 8375C).", "Together these used 6.3 vCPU-minutes."]}}